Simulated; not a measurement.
{"material": "amorphous Y₀.₆Al₀.₄O₁.₅ on monolayer MoS₂", "family": "amorphous insulators on monolayer channels", "design": {"channel": "MoS2", "host": "Y", "guest": "Al", "share": 0.4, "nitrogen": 0}, "what": "one cell of amorphous Y₀.₆Al₀.₄O₁.₅", "formula": "Al17Y25O63", "method": "Quenched from the melt with the learned potential PET-MAD, which also gave the vibrations, and relaxed with its cell in r²SCAN (our DFT code). The gap with vibrations is from one snapshot, so its difference from the gap at rest is noisy. A gap is at Γ. It passes over one filled level for every 20 anions, and up to as many empty ones that are spread over fewer than ten atoms. The optical permittivity is from r²SCAN in VASP.", "check_against_measurements": {"summary": "This method failed its check, against 20 barriers for holes by photoemission on MoS₂ and WS₂ of one or more layers. A change of insulator was 1.31 eV off (root mean square), where 0.5 was allowed and predicting no change gives 1.28. The values were 1.0 eV off, and the worst, one each of TiO₂ and ZnO, 2.5 eV. Three changes of channel on silica were 0.95 eV off, against 0.57. Six conduction edges by internal photoemission were from 0.4 eV too low to 1.4 eV too high. These figures are from before hydrogen was tethered to the anions in the melt. The channel's gap, which the barrier for electrons subtracts, is unchecked, as are the density, the permittivity and the bonds.", "properties": {}}, "caveats": ["By our own rule, a cell is partly crystallised if its cations' strongest Bragg peak is over half a perfect crystal's. Glassy ones have 0.15 to 0.4 of it, and some lie between.", "The hybrid's gaps of these glasses can miss those of real films by about 2 eV either way. Silica's is 9.9 eV against a measured 8.9 (Afanas'ev and Stesmans, 2000)."], "quench_ps": 13.8, "partly_crystallised": false, "density_g_cm3": 4.171, "optical_permittivity_zz": 3.297, "gap_ev": {"r2scan": 4.327, "hse06": 5.322, "dielectric_dependent_pbe0": 6.551, "dielectric_dependent_pbe0_with_vibrations": 6.367}, "cations": {"Al": {"anions_around": 4.176, "median_bond_angstrom": 1.779}, "Y": {"anions_around": 6.28, "median_bond_angstrom": 2.286}}, "largest_force_left_ev_angstrom": 0.043, "structure_from_learned_potential": {"lattice_angstrom": [[11.378, 0.0, 0.0], [0.0, 11.378, 0.0], [0.0, 0.0, 11.378]], "sites_fractional": [["Y", 0.1587, 0.7063, 0.476], ["O", 0.0123, 0.4449, 0.7658], ["Y", 0.2363, 0.5808, 0.9537], ["Y", 0.9436, 0.8313, 0.6502], ["Al", 0.0399, 0.986, 0.4342], ["Y", 0.8455, 0.2993, 0.7852], ["O", 0.726, 0.6174, 0.7843], ["Y", 0.6366, 0.8943, 0.0826], ["Y", 0.3211, 0.1675, 0.4524], ["O", 0.0771, 0.5986, 0.2644], ["Y", 0.4432, 0.0792, 0.9219], ["O", 0.0936, 0.8802, 0.5323], ["O", 0.3239, 0.0011, 0.3051], ["O", 0.8685, 0.8213, 0.8291], ["O", 0.1991, 0.2647, 0.5952], ["O", 0.4321, 0.3793, 0.7311], ["O", 0.8396, 0.7414, 0.3243], ["Al", 0.4706, 0.4429, 0.0651], ["O", 0.892, 0.9886, 0.4892], ["O", 0.5175, 0.74, 0.8859], ["Y", 0.542, 0.3606, 0.3577], ["Y", 0.6999, 0.6233, 0.2484], ["O", 0.0731, 0.3643, 0.1762], ["Al", 0.7442, 0.0662, 0.8937], ["Al", 0.1983, 0.9974, 0.2052], ["O", 0.3111, 0.0815, 0.0996], ["Y", 0.4218, 0.8324, 0.4542], ["O", 0.2367, 0.2815, 0.3163], ["O", 0.6848, 0.7044, 0.0484], ["O", 0.2194, 0.8627, 0.116], ["O", 0.8707, 0.1944, 0.2221], ["O", 0.9345, 0.7626, 0.0501], ["Y", 0.3647, 0.5117, 0.5827], ["O", 0.6249, 0.9705, 0.8958], ["Al", 0.5155, 0.0147, 0.6214], ["O", 0.6382, 0.0145, 0.5265], ["Y", 0.9941, 0.7678, 0.2244], ["Y", 0.8342, 0.3626, 0.317], ["Al", 0.4203, 0.0791, 0.2079], ["O", 0.2383, 0.5308, 0.749], ["O", 0.5389, 0.0591, 0.109], ["O", 0.5094, 0.1312, 0.7244], ["Al", 0.204, 0.8896, 0.9575], ["Al", 0.9346, 0.8808, 0.9543], ["O", 0.8543, 0.5161, 0.1855], ["Al", 0.5224, 0.6678, 0.03], ["O", 0.2051, 0.7521, 0.8854], ["O", 0.706, 0.9498, 0.2477], ["Al", 0.0386, 0.4097, 0.9159], ["O", 0.4043, 0.4896, 0.3963], ["O", 0.7983, 0.1043, 0.7569], ["O", 0.3892, 0.0076, 0.5346], ["O", 0.0968, 0.1298, 0.4312], ["Y", 0.9461, 0.1373, 0.0629], ["Y", 0.7834, 0.1373, 0.5599], ["O", 0.1069, 0.1306, 0.1788], ["O", 0.2791, 0.6157, 0.134], ["O", 0.7664, 0.4334, 0.9332], ["Y", 0.2344, 0.2578, 0.0748], ["Y", 0.7374, 0.8754, 0.422], ["Y", 0.6799, 0.1389, 0.2456], ["O", 0.7682, 0.7802, 0.5974], ["O", 0.981, 0.2698, 0.9308], ["O", 0.3274, 0.94, 0.8765], ["Y", 0.8338, 0.6194, 0.948], ["Al", 0.0063, 0.5036, 0.1608], ["O", 0.4339, 0.549, 0.9535], ["O", 0.5498, 0.5495, 0.1442], ["O", 0.4691, 0.2852, 0.523], ["O", 0.0053, 0.3291, 0.4016], ["O", 0.7503, 0.1978, 0.9751], ["Y", 0.6776, 0.6151, 0.5508], ["O", 0.0747, 0.9295, 0.2926], ["Al", 0.0863, 0.2437, 0.2942], ["Al", 0.5269, 0.2746, 0.6658], ["O", 0.7138, 0.2412, 0.4102], ["Al", 0.0592, 0.2544, 0.5292], ["O", 0.2944, 0.7502, 0.3346], ["Al", 0.3204, 0.7557, 0.1814], ["O", 0.1877, 0.3943, 0.9405], ["O", 0.1707, 0.5196, 0.5261], ["O", 0.9353, 0.2468, 0.6184], ["Y", 0.2567, 0.3206, 0.7719], ["O", 0.5141, 0.8682, 0.6727], ["O", 0.8307, 0.9871, 0.0026], ["Y", 0.3687, 0.7802, 0.7667], ["O", 0.466, 0.7839, 0.1256], ["O", 0.0651, 0.9625, 0.9565], ["O", 0.4836, 0.1801, 0.3043], ["O", 0.5494, 0.3486, 0.9719], ["Y", 0.5828, 0.4859, 0.8149], ["O", 0.0162, 0.5347, 0.0051], ["O", 0.5958, 0.7365, 0.4144], ["Al", 0.1016, 0.5372, 0.6704], ["O", 0.6709, 0.3285, 0.1824], ["O", 0.3208, 0.7222, 0.5773], ["Al", 0.692, 0.3315, 0.0279], ["O", 0.0302, 0.6685, 0.6354], ["O", 0.361, 0.3799, 0.1465], ["O", 0.6682, 0.3342, 0.6985], ["Y", 0.6655, 0.8039, 0.7776], ["O", 0.5255, 0.5909, 0.6522], ["O", 0.3094, 0.2047, 0.9025], ["Y", 0.2535, 0.479, 0.2836], ["O", 0.6964, 0.4937, 0.3954]]}, "structure_after_r2scan": {"lattice_angstrom": [[11.344, 0.098, 0.089], [0.098, 11.585, -0.113], [0.089, -0.113, 11.177]], "sites_fractional": [["Y", 0.1587, 0.7, 0.4738], ["O", 0.0102, 0.4488, 0.7697], ["Y", 0.2342, 0.5789, 0.9555], ["Y", 0.9436, 0.8312, 0.6467], ["Al", 0.0362, 0.9879, 0.4271], ["Y", 0.8466, 0.2938, 0.7901], ["O", 0.7275, 0.6154, 0.7758], ["Y", 0.6371, 0.8915, 0.0824], ["Y", 0.3211, 0.1636, 0.4512], ["O", 0.0765, 0.6024, 0.2735], ["Y", 0.438, 0.0689, 0.9178], ["O", 0.0853, 0.8727, 0.5153], ["O", 0.3174, 0.0106, 0.3019], ["O", 0.866, 0.8201, 0.829], ["O", 0.1966, 0.2612, 0.5975], ["O", 0.4344, 0.3808, 0.734], ["O", 0.84, 0.7451, 0.3155], ["Al", 0.4708, 0.4524, 0.0651], ["O", 0.8887, 0.9909, 0.4856], ["O", 0.5209, 0.748, 0.8914], ["Y", 0.54, 0.3583, 0.3575], ["Y", 0.7006, 0.6215, 0.2523], ["O", 0.0805, 0.3711, 0.1817], ["Al", 0.7429, 0.067, 0.8973], ["Al", 0.1966, 0.0028, 0.1989], ["O", 0.312, 0.0801, 0.0924], ["Y", 0.4224, 0.8257, 0.4579], ["O", 0.2398, 0.2812, 0.3169], ["O", 0.6888, 0.7019, 0.0468], ["O", 0.2218, 0.8648, 0.1133], ["O", 0.871, 0.196, 0.2198], ["O", 0.9358, 0.7619, 0.0475], ["Y", 0.3657, 0.5085, 0.5853], ["O", 0.6273, 0.9703, 0.8922], ["Al", 0.5133, 0.0109, 0.6212], ["O", 0.6403, 0.0127, 0.5314], ["Y", 0.0004, 0.7716, 0.222], ["Y", 0.8311, 0.3593, 0.3231], ["Al", 0.4196, 0.0784, 0.2044], ["O", 0.2369, 0.527, 0.7494], ["O", 0.5393, 0.0559, 0.1032], ["O", 0.5061, 0.13, 0.7228], ["Al", 0.2017, 0.885, 0.9538], ["Al", 0.9313, 0.8803, 0.9557], ["O", 0.8549, 0.5094, 0.198], ["Al", 0.5255, 0.6708, 0.0314], ["O", 0.207, 0.747, 0.8856], ["O", 0.6978, 0.9535, 0.2503], ["Al", 0.038, 0.4097, 0.9207], ["O", 0.4043, 0.4908, 0.3954], ["O", 0.8037, 0.1026, 0.7609], ["O", 0.3904, 0.0037, 0.5309], ["O", 0.0968, 0.1274, 0.4313], ["Y", 0.9502, 0.1351, 0.0593], ["Y", 0.7785, 0.1376, 0.5627], ["O", 0.1099, 0.1384, 0.1737], ["O", 0.278, 0.6195, 0.1367], ["O", 0.7716, 0.4342, 0.9344], ["Y", 0.2414, 0.261, 0.0755], ["Y", 0.7374, 0.8762, 0.4206], ["Y", 0.6802, 0.14, 0.2389], ["O", 0.7703, 0.7811, 0.5957], ["O", 0.9853, 0.2708, 0.9328], ["O", 0.3207, 0.9357, 0.8674], ["Y", 0.8385, 0.6198, 0.9396], ["Al", 0.0062, 0.5055, 0.1704], ["O", 0.4363, 0.556, 0.9507], ["O", 0.551, 0.5556, 0.144], ["O", 0.4641, 0.2847, 0.5242], ["O", 0.005, 0.327, 0.4055], ["O", 0.7502, 0.1998, 0.9783], ["Y", 0.6778, 0.6176, 0.5553], ["O", 0.0666, 0.941, 0.278], ["Al", 0.0894, 0.2475, 0.2937], ["Al", 0.5253, 0.2711, 0.6668], ["O", 0.709, 0.2387, 0.4107], ["Al", 0.0576, 0.2497, 0.5313], ["O", 0.2908, 0.759, 0.3362], ["Al", 0.3197, 0.7581, 0.1816], ["O", 0.1885, 0.3943, 0.9427], ["O", 0.1719, 0.5164, 0.5231], ["O", 0.932, 0.2433, 0.6201], ["Y", 0.2588, 0.3199, 0.7719], ["O", 0.5123, 0.866, 0.6708], ["O", 0.8282, 0.9883, 0.007], ["Y", 0.3723, 0.7704, 0.7672], ["O", 0.4673, 0.785, 0.1313], ["O", 0.0623, 0.9586, 0.9558], ["O", 0.4831, 0.1797, 0.3], ["O", 0.554, 0.3587, 0.9718], ["Y", 0.5869, 0.4826, 0.8134], ["O", 0.0157, 0.5349, 0.012], ["O", 0.5991, 0.7357, 0.4147], ["Al", 0.1008, 0.5363, 0.671], ["O", 0.6695, 0.3326, 0.1866], ["O", 0.3201, 0.7168, 0.5783], ["Al", 0.6942, 0.3365, 0.0302], ["O", 0.0332, 0.6694, 0.6388], ["O", 0.3632, 0.3863, 0.1462], ["O", 0.6686, 0.324, 0.698], ["Y", 0.6661, 0.8055, 0.7774], ["O", 0.5217, 0.5926, 0.6571], ["O", 0.318, 0.2076, 0.9011], ["Y", 0.2504, 0.4765, 0.2882], ["O", 0.6931, 0.4928, 0.4023]]}, "run_times": ["r²SCAN and HSE06 on the channel in our DFT code, 2 runs (3 to 12 atoms): 8 to 30 s each on 16 vCPUs (AMD EPYC, Intel Xeon).", "melt, quench and vibrations of the glass with PET-MAD, 6 runs (105 atoms): 1,989 to 2,184 s each on 4 vCPUs (AMD EPYC).", "r²SCAN relaxation of the glass in our DFT code, 6 runs (105 atoms): 94 to 702 s each on 16 vCPUs (AMD EPYC, Intel Xeon).", "levels of the glass in our DFT code, once with HSE06 and twice with dielectric-dependent PBE0, 6 runs (105 atoms): 182 to 399 s each on 16 vCPUs (AMD EPYC, Intel Xeon).", "melt and quench of the film with PET-MAD, 16 runs (132 atoms): 897 to 2,936 s each on 4 vCPUs (AMD EPYC, Intel Xeon).", "relaxation of the sheet on the film with PET-MAD and D3, 16 runs (168 atoms): 402 to 1,343 s each on 4 vCPUs (AMD EPYC).", "r²SCAN+rVV10 relaxation of the stack in our DFT code, 16 runs (168 atoms): 68 to 180 s each on 16 vCPUs (AMD EPYC, Intel Xeon)."]}